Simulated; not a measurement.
{"formula": "MnAg4Au4", "space_group": "I4/mmm", "property": "magnetocrystalline anisotropy and orbital moments", "method": {"name": "r²SCAN with spin–orbit coupling, in the projected form, by second variation, summed by tetrahedra", "program": "dft", "known_error": "On 20 ferromagnetic metals in our tests, given their measured structures and orders, it had the measured easy direction for 16 and the anisotropy constant within a factor of two for 10, but another order can reverse its sign. r²SCAN has no unique form for spins that can tilt. On 60 random magnets with small cells, in the DFT code but with smearing, older PAW data and coarser k-meshes, the spin–orbit part in its multicollinear form, which we trust less, differed from the projected form's by a median of 21%, and had the other sign for 6. In the projected form, second variation came within 10% of self-consistent runs for 56 of the 58 of those that had both."}, "notes": ["With so heavy an element, second variation can be a third off a self-consistent result.", "The anisotropy is for 0 K, and includes the dipolar energy. We haven't tested the orbital moments against measurements.", "The remaining notes are on the crystal's structure and ground state.", "r²SCAN can give a metal moments that are too large, or that the real one lacks, and can choose the wrong order."], "values": {"anisotropy_constant_MJ_per_m3": 0.27, "anisotropy_energy_meV_per_magnetic_atom": 0.27, "easy_axis": "c", "hard_axis": "[1 −1 0]", "direction_is_clear_of_the_k_point_error": true, "orbital_moments_μB": {"spins along c": {"Mn": 0.005, "Ag": 0.002, "Au": 0.009}, "spins along [110]": {"Mn": 0.007, "Ag": 0.002, "Au": 0.007}}}, "structure": {"cell": {"a": 8.614, "c": 4.18}, "sites": [["Mn", "2a", 0, 0, 0], ["Ag", "8h", 0.3352, 0.3352, 0], ["Au", "8i", 0.3269, 0, 0]], "relaxed_in": "r²SCAN", "starting_structure": "a calculated one from the Alexandria database"}, "ground_state": {"method": "r²SCAN", "program": "dft", "energy_above_hull_meV_per_atom": 61, "magnetic_order": "antiferromagnetic"}, "notes_on_the_results": {"notes": ["In the calculated order, spins are parallel out to 4.18 Å, and opposed in half of the Mn–Mn pairs at 6.44 Å and in none at 8.36 Å. The real crystal's pattern can be another.", "Spin–orbit coupling is added to the collinear state by second variation. In r²SCAN the spin moments within atomic spheres are Mn ±4.35 μB.", "The easiest direction is c. Spins along [110] cost 0.266 meV per magnetic atom more, and along [1 −1 0], the hardest, 0.293. The barrier between the first two is K = 0.275 MJ/m³, to within about 0.025 from the k-points and how they are summed. The order has less symmetry than the crystal, and this is for the domain whose spins are reversed by the shortest step along [1 −1 1] and kept by that along [111].", "In meV per magnetic atom, the energy along [110] less that along c is made of +0.252 from spin–orbit coupling in second variation with smearing, −0.014 from removing the smearing and +0.028 from the dipolar fields between the atoms (without a sample's shape). Half the change in each element's spin–orbit energy is Mn +0.151, Ag +0.013, Au +0.097. That splits what two elements cause together equally between them, and would add up to the first part if second order were exact.", "Orbital moments are means over a site's atoms, projected on orthogonalised (Löwdin) atomic orbitals, in second variation, and positive where parallel to the atom's spin.", "The dipolar part is summed over the spin density of the run without spin–orbit coupling. It leaves out each atom's field on itself, taking an atom to be all the points that lie nearest to it. With touching spheres as the atoms, it would be +0.029 meV per magnetic atom, in place of +0.028.", "In its projected form, r²SCAN sees the spin density only along the direction that is being tested, so a tilt of the spins away from that direction has no exchange field.", "The finest k-mesh has 3,645 points. The directions' energies are summed on it by tetrahedra, which have no smearing but converge more slowly with the k-mesh. The density, the spin and orbital moments and the elements' shares have a Gaussian smearing of 0.1 eV. The PAW data and the cutoff, of 528 eV, are the defaults of the DFT code."]}, "run_times": {"this_property": ["r²SCAN single point (18 atoms, 135 k-points, spin-polarised): 36 s on 8 vCPUs (Intel Xeon).", "NumPy and SciPy, dipolar sum over the spin density: 8 s on 8 vCPUs (Intel Xeon).", "r²SCAN single point with force-theorem magnetic anisotropy, continued from the converged state, 2 runs (18 atoms, 135 k-points, spin-polarised): 10 min (1,080-point k-mesh for the non-self-consistent bands) and 21 min (3,645-point k-mesh for the non-self-consistent bands) on 8 vCPUs (Intel Xeon).", "Together these used 4.3 vCPU-hours."]}}